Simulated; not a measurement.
{"formula": "Ca2Au8Sn", "space_group": "C2/m", "property": "relaxed structure and formation energy", "method": {"name": "r²SCAN", "program": "dft", "known_error": "On alloys and other crystals with few anions or none in our tests, it missed measured formation enthalpies by 0.05 eV per atom and volumes by 1.5% on average. Its competing phases and elements may have used any of our builds. Put on one zero, their energies agreed within 0.13 meV per atom in nine of ten, but about one magnetic run in fifty ended in another state."}, "notes": ["A learned potential took the relaxation's first steps, and DFT finished it. No distortion of lower symmetry was looked for, except any that an order of spins or orbitals brings, so the crystal may be unstable against one.", "The values with spin–orbit coupling rest on a further run, with no atom moved. All the others leave it out.", "The hull is built from a list of measured and predicted phases of these elements, in the same method. Most of those were relaxed by a learned potential and then loosely by DFT, which in a few left the potential's cell as it was.", "In our tests the cohesive energies of 22 transition metals missed by 0.4 eV per atom on average, and a compound carries its elements' errors in proportion.", "The states at the Fermi level are averaged over about 0.1 eV.", "A label such as Au1 counts that element's sites, in the structure's order.", "The formation energy is relative to fcc Ca, fcc Au and grey Sn.", "Our list of phases has no other structure of this formula, so none was compared.", "r²SCAN puts grey tin, the reference for Sn, about 0.1 eV per atom too far below white tin, the metal (against the real difference in Mehl et al., arXiv:2010.07168). So a metal's formation energy can be about 0.1 eV too high for each Sn atom, as our fit to measured intermetallics also finds, with a wide scatter. That changes its energy above the hull only where elemental Sn is a competing phase."], "structure": {"cell": {"a": 16.097, "b": 5.723, "c": 5.003, "beta": 101.48}, "sites": [["Ca", "4i", 0.3825, 0, 0.4205], ["Au", "4g", 0, 0.2598, 0], ["Au", "4i", 0.18, 0, 0.6144], ["Au", "8j", 0.1764, 0.2462, 0.1191], ["Sn", "2c", 0, 0, 0.5]], "relaxed_in": "r²SCAN", "before_relaxation": {"source": "a calculated one from the Alexandria database", "space_group": "C2/m", "cell": {"a": 16.195, "b": 5.777, "c": 5.069, "beta": 100.46}, "sites": [["Ca", "4i", 0.3807, 0, 0.4171], ["Au", "4g", 0, 0.2597, 0], ["Au", "4i", 0.181, 0, 0.6134], ["Au", "8j", 0.176, 0.2461, 0.1182], ["Sn", "2c", 0, 0, 0.5]]}}, "values": {"formation_energy_eV_per_atom": -0.446, "energy_above_hull_meV_per_atom": 45, "cohesive_energy_eV_per_atom": 3.61, "band_gap_eV": 0.0, "states_at_fermi_level_per_eV_per_atom": 0.32, "unenhanced_sommerfeld_coefficient_mJ_per_K2_per_mol_of_atoms": 0.74, "density_g_per_cm3": 13.05, "volume_Å3_per_atom": 20.53, "magnetic_order": "none", "formation_energy_with_spin_orbit_eV_per_atom": -0.446, "band_gap_with_spin_orbit_eV": 0.0, "states_at_fermi_level_with_spin_orbit_per_eV_per_atom": 0.32, "dimensions_of_bonding": 3, "is_polar": false, "nearest_neighbours_Å": {"Au–Au": 2.75, "Au–Sn": 2.84, "Ca–Au": 3.03}, "neighbours": {"Ca": "13 Au at 3.03 to 3.64 Å, 2 Sn at 3.41 Å and 1 Ca at 3.71 Å", "Au1": "4 Au (1 at 2.75, 2 at 2.78 and 1 at 2.97 Å), 2 Sn at 2.91 Å and 4 Ca (2 at 3.39 and 2 at 3.42 Å)", "Au2": "6 Au (2 at 2.83, 2 at 2.84 and 2 at 2.90 Å), 1 Sn at 2.84 Å and 3 Ca (2 at 3.03 and 1 at 3.58 Å)", "Au3": "7 Au at 2.78 to 2.90 Å and 3 Ca (1 at 3.03, 1 at 3.05 and 1 at 3.64 Å)", "Sn": "6 Au (2 at 2.84 and 4 at 2.91 Å) and 4 Ca at 3.41 Å"}, "lowest_mixture_of_other_formulas": [{"formula": "Ca2Au7", "space_group": "Cmcm", "share_of_atoms": 0.818, "formation_energy_eV_per_atom": -0.571, "structure_is_by_analogy": true}, {"formula": "AuSn", "space_group": "P6_3/mmc", "share_of_atoms": 0.182, "formation_energy_eV_per_atom": -0.13, "structure_is_from": "the Materials Project"}], "energy_above_that_mixture_meV_per_atom": 45}, "notes_on_the_results": {"notes": ["No lower state came from starting with parallel spins."]}, "run_times": {"relaxation_and_ground_state": ["The learned potential PET-MAD, first guess at the structure, which DFT may not use (11 atoms): 10 s on 4 vCPUs (Intel Xeon).", "r²SCAN single point, 2 runs (11 atoms): 16 s (48 k-points, spin-polarised) and 17 s (147 k-points, light settings) on 4 vCPUs (Intel Xeon).", "r²SCAN single point, 3 runs (11 atoms): from 8 s (147 k-points, spin-polarised, light settings) to 13 s (432 k-points) on 16 vCPUs (AMD EPYC), summing to 29 s.", "r²SCAN relaxation, 2 runs (11 atoms): 16 s (200 k-points, 6 steps) and 21 s (432 k-points, 5 steps) on 16 vCPUs (AMD EPYC).", "r²SCAN single point with band energies (11 atoms, 200 k-points, bands at 300 k-points): 17 s on 16 vCPUs (AMD EPYC).", "r²SCAN single point with density of states (11 atoms, 75 k-points, 600-point k-mesh for the density of states): 19 s on 16 vCPUs (Intel Xeon).", "r²SCAN+SOC single point with density of states (11 atoms, 75 k-points, 600-point k-mesh for the density of states): 46 s on 16 vCPUs (AMD EPYC).", "Together these used 42 vCPU-minutes."]}}